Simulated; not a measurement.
{"formula": "CaVO3", "space_group": "Pnma", "property": "barrier to an ion's migration", "of": {"ion": "Ca", "charge": 2, "mechanism": "vacancy", "path": "the easiest"}, "method": {"name": "r²SCAN+U (U = 1 eV on V) in a supercell, on paths from nudged elastic bands in the learned potential PET-OMat", "program": "The DFT code, with UPET 0.3.1 and ASE 3.30 for the paths", "known_error": "For doubly charged ions in magnets we have compared only two barriers with measurements, and r²SCAN+U was within the measured range for Co in CoO, and 0.4 eV above it for Ni in NiO, where half of that came from a saddle that ended in a higher electronic state."}, "notes": ["The remaining notes are on the crystal's structure and ground state.", "r²SCAN+U can choose the wrong magnetic order, or give one to a crystal that really has none.", "A U can give moments to a compound with one d electron that really has none, as it does the metal SrVO₃, and VO₂, whose ions really pair."], "structure": {"cell": {"a": 5.302, "b": 7.669, "c": 5.296}, "sites": [["Ca", "4c", 0.036, 0.25, 0.4961], ["V", "4a", 0, 0, 0], ["O", "4c", 0.4851, 0.25, 0.5677], ["O", "8d", 0.2183, 0.5343, 0.7011]], "relaxed_in": "r²SCAN+U (U = 1 eV on V)", "starting_structure": "a calculated one from the Materials Project"}, "values": {"barrier_eV": null}, "ground_state": {"method": "r²SCAN+U", "program": "dft", "energy_above_hull_meV_per_atom": 0, "magnetic_order": "antiferromagnetic"}, "notes_on_the_results": {"notes": ["No barrier is given, since with the charge of Ca as a simple ion, the supercell of one of the vacancy's forms has a filled level that is no lower than the bottom of the crystal's conduction band, so the vacancy wouldn't keep that charge in r²SCAN+U.", "The search ran in the learned potential PET-OMat, in a supercell of 80 atoms that repeats every 10.6 Å, with the crystal's lattice held. The vacancy is made by removing Ca²⁺, against a uniform background charge.", "As the potential relaxes it, without DFT, the vacancy can rest in several forms. The lowest turned up only along one of the paths, and is on a single site. Another, which is as low, is on a single site. In r²SCAN+U, with the potential's correction for the cell's size, the plain vacancy is the lowest, and the form that turned up along a path is 0.06 eV higher.", "Energies are counted from the vacancy's lowest form, and the potential's values, with the same correction for the cell's size, are in brackets. Those values and all of the potential's other figures below come from structures that the potential relaxed and DFT didn't. The hop calculated in r²SCAN+U is one of 3.78 Å along ⟨101⟩, with its saddle at 2.78 eV (2.96).", "The potential's own energies, on structures that it relaxed and DFT didn't, give 2.96 eV. Taken as they stand, DFT's give a path along a at 2.78 eV, which includes −0.06 eV for the cell's size, from structures that the potential relaxed and DFT didn't. That figure fails a check, so it may be far off, and doesn't count as a value.", "In the supercell the potential has 3.09 eV for the saddle that limits its own easiest path, and on the same structures, with no atom moved, a second potential, MACE-MPA-0, has 2.84 eV."]}, "run_times": {"this_property": ["The learned potential PET-OMat, relaxations and nudged elastic bands for a vacancy's hops, then single points of the smaller cell in MACE-MPA-0 (79 atoms, at least 3 paths, minima and saddles relaxed again with 319 atoms): 5.9 min on 16 vCPUs (AMD EPYC).", "The learned potential PET-OMat, finite-difference Hessian to precondition DFT's steps, 3 runs (79 atoms): 65 to 69 s each on 4 vCPUs (AMD EPYC), summing to 3.3 min.", "r²SCAN+U single point, 3 runs (79 atoms, 8 k-points, spin-polarised, charged cell): 67 to 89 s each on 16 vCPUs (AMD EPYC), summing to 4.0 min.", "r²SCAN+U single point, 5 runs (79 atoms, 8 k-points, spin-polarised, charged cell): 51 to 73 s each on 16 vCPUs (AMD EPYC), summing to 5.2 min.", "Together these used 4.3 vCPU-hours."]}}